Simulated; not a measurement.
{"material": "amorphous Ge₁₉Se₈₁", "family": "infrared chalcogenide glasses", "design": {"base": "Se", "second": "Ge", "second_percent": 19, "third": null, "third_percent": 0, "fourth": null, "fourth_percent": 0}, "nominal_atomic_percent": {"Ge": 19.0, "Se": 81.0}, "method": "A learned potential (a NEP) cooled 6 melts of about 100 atoms (starting temperature 1200 K) at 0.7 K/ps, under 0.3 GPa, and another, PET-MAD, annealed them. r²SCAN+rVV10 then relaxed each glass's atoms and volume at 0 K. The melts were cooled under a load, which was chosen to bring six trial glasses near their measured densities. So fast a quench leaves more disorder than a real glass has, and the composition may really crystallise or unmix. VASP then calculated the cells in r²SCAN+rVV10 at one k-point, without spin. A learned potential proposes how the ions follow a strain or a field, and directions in which it slides are pinned. That can leave one cell's modulus a fifth too high. The moduli are Voigt's averages, an upper bound. Neighbours are counted within 0.4 Å of the sum of their covalent radii but not across four-membered rings, and their means are over the atoms. The mean bond length averages each kind of bond's median. The formation energy is from the elements' crystals and molecules, with no correction. The electrons' responses are plain r²SCAN's. The spectrum is of independent electrons on a finer mesh, with the empty bands raised by HSE06's shift. Tauc's line is fitted where α is 100,000 to 400,000 per cm. The index is at 1550 nm, from that spectrum alone. The index leaves out the defects' absorption, below the Tauc gap or under 0.25 eV in r²SCAN. A nearly gapless cell's index can be a fifth from the others'.", "check_against_measurements": {"summary": "Against measurements on chalcogenide films and glasses, this method's mean error, and its root-mean-square error in a change, were: density 3% low and 4% (32 cases, and 1 with no value); Young's modulus 14% low and 20% (32 cases); index 7% high and 11% (18 cases); dielectric constant κ 4% high and 24% (8 cases, and 2 with no value); Tauc gap 22% low and 29% (27 cases). Over amorphous materials of all sorts, they were 1% high and 2% for 50 bond lengths, and 1% high and 13% for 53 coordination numbers. Between like materials the Tauc gap did no better than predicting no change. There were too few cases to judge dielectric constant κ. No formation energy or thermal conductivity was compared.", "properties": {"density": {"bar": "met", "least_change_taken_as_resolved": "10%"}, "Young's modulus": {"bar": "missed, with an error in a change of 20%, against a bar of 13% and 44% for predicting no change", "least_change_taken_as_resolved": "22%"}, "refractive index": {"bar": "missed, with an error in a change of 11%, against a bar of 3.5% and 22% for predicting no change", "least_change_taken_as_resolved": "13%"}, "mean bond length": {"bar": "missed, with an error in a change of 2.7% among films, against a bar of 2% and 22% for predicting no change", "least_change_taken_as_resolved": "4%"}, "mean coordination number": {"bar": "missed, with an error in a change of 13% (15% among films), against a bar of 10% and 69% for predicting no change", "least_change_taken_as_resolved": "17%"}}, "failed": {"Tauc gap, between like materials": "an error in a change of 29%, against a bar of 9% and 24% for predicting no change"}}, "remarks": ["Tauc's line is fitted to the cells' mean r²SCAN spectrum of independent electrons, raised by that much, where α is 100,000 to 400,000 cm⁻¹."], "density_g_per_cm3": {"mean": 4.173, "standard_error": 0.031, "cells": 6}, "youngs_modulus_gpa": {"mean": 12.316, "standard_error": 0.377, "cells": 6}, "refractive_index": {"mean": 2.485, "standard_error": 0.019, "cells": 4}, "static_dielectric_constant": {"mean": 7.709, "standard_error": 0.137, "cells": 4}, "tauc_gap_ev": {"mean": 1.736, "standard_error": 0.068, "cells": 4}, "mean_coordination": {"mean": 2.38, "standard_error": 0.0, "cells": 6}, "mean_bond_length_angstrom": {"mean": 2.375, "standard_error": 0.001, "cells": 6}, "formation_energy_ev_per_atom": {"mean": -0.086, "standard_error": 0.003, "cells": 6}, "neighbours": {"Ge": {"Se": {"number": 4.0, "median_distance_angstrom": 2.385}}, "Se": {"Ge": {"number": 0.938, "median_distance_angstrom": 2.385}, "Se": {"number": 1.062, "median_distance_angstrom": 2.358}}}, "spectrum": {"note": "Near and below the gap it includes the defect states that so fast a quench leaves.", "photon_energy_ev": [0.7, 1.2, 1.7, 2.2, 2.7, 3.2, 3.7, 4.2, 4.7], "epsilon_2": [0.0, 0.0, 0.02, 1.025, 3.312, 5.283, 6.628, 6.245, 5.643]}, "notes_on_the_results": {"remarks": ["HSE06's highest filled and lowest empty levels at Γ, which may be a defect's, lie 2.09, 2.05, 2.09, 1.86 eV apart in the cells. It puts the six levels on each side of the gap 0.65 eV further apart, on average, than r²SCAN does.", "The cells' own indices are 2.514, 2.460, 2.520, 2.443, and those cells' mean density is 4.173 g/cm³."]}, "run_times": ["melt and quench on a learned NEP in LAMMPS, and an anneal on PET-MAD-S 1.6, 6 runs (100 atoms): 662 to 1,177 s each on 4 vCPUs (AMD EPYC, Intel Xeon).", "r²SCAN+rVV10 relaxation in VASP, 6 runs (100 atoms): 343 to 1,573 s each on 16 vCPUs (AMD EPYC, Intel Xeon).", "r²SCAN response to a field in VASP, 4 runs (100 atoms): 1,077 to 2,618 s each on 16 vCPUs (AMD EPYC, Intel Xeon).", "r²SCAN+rVV10 force constants in VASP, 4 runs (100 atoms): 422 to 824 s each on 16 vCPUs (AMD EPYC, Intel Xeon).", "r²SCAN+rVV10 elastic constants in VASP, 6 runs (100 atoms): 700 to 1,347 s each on 16 vCPUs (AMD EPYC, Intel Xeon).", "HSE06 levels in VASP, 4 runs (100 atoms): 149 to 388 s each on 16 vCPUs (AMD EPYC, Intel Xeon).", "r²SCAN optical spectrum in VASP, 4 runs (100 atoms): 370 to 726 s each on 16 vCPUs (AMD EPYC, Intel Xeon)."]}